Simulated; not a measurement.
{"formula": "Pd6AuSb2", "space_group": "C2/m", "property": "plasma frequency and Fermi velocity", "method": {"name": "r²SCAN", "program": "The DFT code and BoltzTraP2 26.3.1", "known_error": "In our tests on 28 metals, its plasma frequencies missed the measured ones by 13% in the median and were mostly too high, most of all in the magnets Fe and FeSn, at 1.7 and 2.6 times the measured."}, "notes": ["BoltzTraP2 interpolated the bands from 2896 irreducible k-points. The sums over the Fermi surface are at 300 K, without spin–orbit coupling. The plasma frequency is Drude's, unscreened. All electrons are taken to have one mean free path λ, which isn't calculated. Correlations that make electrons heavier are left out."], "structure": {"cell": {"a": 8.881, "b": 4.009, "c": 8.623, "beta": 101.58}, "sites": [["Pd", "4i", 0.0146, 0, 0.3241], ["Pd", "4i", 0.3245, 0, 0.1084], ["Pd", "4i", 0.3435, 0, 0.4454], ["Au", "2a", 0, 0, 0], ["Sb", "4i", 0.3029, 0, 0.7476]], "relaxed_in": "r²SCAN", "starting_structure": "a calculated one from the Alexandria database"}, "values": {"plasma_frequency_eV": 4.83, "rms_fermi_velocity_1e5_m_per_s": 5.91, "resistivity_times_mean_free_path_1e-16_ohm_m2": 13.3, "lowest_plasma_frequency_eV": 3.66, "highest_plasma_frequency_eV": 5.67, "resistivity_times_mean_free_path_along_best_axis_1e-16_ohm_m2": 9.92, "resistivity_times_mean_free_path_along_worst_axis_1e-16_ohm_m2": 21.0}, "ground_state": {"method": "r²SCAN", "program": "dft", "energy_above_hull_meV_per_atom": 70, "magnetic_order": "none"}, "notes_on_the_results": {"notes": ["The plasma frequency is 5.67 eV at 9° from a, 4.92 along b and 3.66 at 9° from the normal to the ab plane, with a root mean square of 4.83. On their own k-mesh, these sums have 0.43 states per eV and atom at the Fermi level.", "The resistivity times λ is 9.92 × 10⁻¹⁶ Ω m² at 7° from a, 13.0 along b and 21.0 at 7° from the normal to the ab plane, with a harmonic mean of 13.3."]}, "run_times": {"this_property": ["r²SCAN single point with band energies, 9 runs (9 atoms, 300 k-points): from 12 s (bands at 163 k-points) to 24 s (bands at 965 k-points) on 16 vCPUs (AMD EPYC), summing to 2.5 min.", "BoltzTraP2, band interpolation and Boltzmann transport, 4 runs (9 atoms, 5 bands): from 5 s (163 irreducible k-points) to 61 s (2,896 irreducible k-points) on 4 vCPUs (AMD EPYC), summing to 83 s.", "Together these used 45 vCPU-minutes."]}}